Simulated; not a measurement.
{"formula": "TaFeGa", "space_group": "P-62m", "property": "magnetic ordering temperature, exchange couplings and magnons", "method": {"name": "r²SCAN linear response, with a classical Monte Carlo", "program": "The DFT code and UppASD 6.0.2"}, "notes": ["The spins are turned slightly, with all the electrons free to relax, and the energy is mapped on E = −Σ J e·e over pairs of unit vectors, so a positive J favours parallel spins.", "The model leaves out anisotropy, which can hold a collinear order against a small gain.", "The Curie–Weiss temperature is much rougher than an ordering temperature, and can have the wrong sign where couplings compete.", "A coupling's neighbours are the number of such pairs that an atom of its first site has, on average.", "An element's sites are numbered as they come in the structure.", "The values leave out spin–orbit coupling.", "The remaining notes are on the crystal's structure and ground state.", "r²SCAN puts the magnetic metals Cr, Fe and Co too low in energy beside many of their compounds, so one that has been made can seem unstable, most of all where that element is among its competing phases.", "A non-collinear magnetic order, of which none was calculated, may be lower.", "r²SCAN can give a metal moments that are too large, or that the real one lacks, and can choose the wrong order."], "caution": "The crystal's structure or ground state is in some doubt; see the notes after the results.", "values": {"neel_temperature_K": null, "mean_field_temperature_K": null, "curie_weiss_temperature_K": -1160, "model_keeps_the_order": false, "magnon_bandwidth_meV": null, "mean_spins_with_what_they_induce_μB": {"Fe1": 1.28, "Fe2": 1.01}, "chief_couplings": [{"pair": "Fe1–Fe1", "distance_Å": 3.02, "neighbours": 2, "spins": "opposed", "J_meV": -81.6}, {"pair": "Fe2–Fe2", "distance_Å": 3.02, "neighbours": 2, "spins": "opposed", "J_meV": -14.5}, {"pair": "Fe2–Fe2", "distance_Å": 4.04, "neighbours": 3, "spins": "parallel", "J_meV": -17.9}, {"pair": "Fe2–Fe2", "distance_Å": 5.04, "neighbours": 6, "spins": "opposed", "J_meV": -15.1}, {"pair": "Fe2–Fe2", "distance_Å": 6.04, "neighbours": 2, "spins": "parallel", "J_meV": 26.8}, {"pair": "Fe1–Fe2", "distance_Å": 4.31, "neighbours": 6, "spins": "opposed", "J_meV": -19.2}, {"pair": "Fe1–Fe2", "distance_Å": 4.31, "neighbours": 6, "spins": "parallel", "J_meV": -12.8}]}, "structure": {"cell": {"a": 6.994, "c": 3.02}, "sites": [["Ta", "3f", 0.3799, 0, 0], ["Fe", "1a", 0, 0, 0], ["Fe", "2d", "1/3", "2/3", 0.5], ["Ga", "3g", 0.7165, 0, 0.5]], "relaxed_in": "r²SCAN", "starting_structure": "a calculated one from the Alexandria database"}, "ground_state": {"method": "r²SCAN", "program": "dft", "energy_above_hull_meV_per_atom": 121, "magnetic_order": "antiferromagnetic"}, "notes_on_the_results": {"notes": ["In this calculation it is a metal. The moment on Ta (0.13 μB) counts as induced, and not as a spin. Induced moments are by Hirshfeld's partitioning.", "All of one atom's couplings add up to: Fe1 +173, Fe2 +112 meV. In such a sum each counts as positive where it favours this order. The model fades them out between 12 and 24 Å, and each sum is of the faded ones, though the chief couplings are given whole. Pairs that the crystal's symmetry relates have different couplings in this order, which no Heisenberg model on a rigid lattice would give. One cause may be that the order strains the cell, so that the pairs' lengths differ from those listed by up to 0.03 Å. The couplings are therefore averaged, and then add up to: Fe1 +139, Fe2 +94.4 meV. In the model, parallel spins lie 198 meV per spin above this order, with the structure held.", "Cooled in UppASD, the model ends in a spiral or canted state, 22 meV per spin below this order. That gain is 28.3% of the cooled state's energy. In that state the Fe2–Fe2 pairs at 4.04 Å that are parallel in this order have a mean cosine of −1.00, and the Fe1–Fe2 pairs at 4.31 Å that are opposed in this order have a mean cosine of 0.00. That is for the averaged couplings. With those that were calculated, a small turn lowers this order's energy markedly, so a canted state or another order may lie lower.", "In a classical Monte Carlo (UppASD) the cooled state orders at 436 K, against 599 K in mean field. Since that state isn't the collinear order that was calculated, neither of its temperatures is given as a value. Couplings from small turns may not hold so far from the calculated order, so they suggest only that turning some spins would lower it. Pairs with the small moments of Fe2 carry 82% of the couplings. Such moments change their size as they turn, which the model leaves out, so the temperatures are rough.", "The response is on a k-mesh of 392 points, with a smearing of 0.1 eV.", "A metal's distant couplings converge slowly. In our test on 142 metals of up to 16 atoms, by the force theorem, a k-mesh 1.5 times as fine, with the couplings faded out by 36 Å, changed the mean-field temperature by a median 1%. It changed those stiffnesses and magnon speeds that we would give as values by a median 3%, and one in ten by over 14%, and it reversed the order's stability against small turns in 9 of the metals.", "The remaining notes are on the crystal's structure and ground state.", "In its magnetic order, a distortion shifts atoms by up to 0.05 Å, which is averaged out in the structure that is given."]}, "run_times": {"this_property": ["r²SCAN single point (18 atoms, 80 k-points, spin-polarised, light settings): 26 s on 4 vCPUs (Intel Xeon).", "r²SCAN single point with exchange couplings (18 atoms, 392 k-points, spin-polarised): 36 min on 16 vCPUs (Intel Xeon).", "UppASD, classical Heisenberg Monte Carlo temperature scan with the model's ground state (6 spins and 4,026 couplings per cell, supercells of some thousands of spins): 8.9 min on 4 vCPUs (Intel Xeon).", "Together these used 10 vCPU-hours."]}}